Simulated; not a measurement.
{"formula": "C16H12N2O", "space_group": "P2_1", "property": "relaxed structure and formation energy", "method": {"name": "r²SCAN+rVV10", "program": "dft", "known_error": "On molecular and organic crystals with hydrogen in our tests, none with a Hubbard U, it put 14 formation energies 0.1 eV per atom below their measured enthalpies, and made volumes 5% too small, on average. Its competing phases and elements may have used any of our builds. Put on one zero, their energies agreed within 0.13 meV per atom in nine of ten, but about one magnetic run in fifty ended in another state."}, "notes": ["The hull is built from a list of measured and predicted phases of these elements, in the same method. Most of those were relaxed by a learned potential and then loosely by DFT, which in a few left the potential's cell as it was.", "The formation energy leaves out zero-point energy, which matters with so much hydrogen.", "The cohesive energy is relative to free atoms, and not to free molecules.", "An organic compound can lie far above the hull and still keep, since its bonds change only over high barriers.", "The groups are judged by their atoms' distances, and leave out bonds to metals.", "A label such as C1 counts that element's sites, in the structure's order.", "The formation energy is relative to graphite, H₂ molecules, O₂ molecules and N₂ molecules.", "Our list of phases has no other structure of this formula, so none was compared."], "caution": "Some of these results are doubtful; see the notes after them.", "structure": {"cell": {"a": 3.779, "b": 15.48, "c": 9.312, "beta": 91.04}, "sites": [["C", "2a", 0.1068, -0.0033, 0.1792], ["C", "2a", -0.0514, 0.8688, 0.7429], ["C", "2a", 0.0873, 0.9279, 0.4117], ["C", "2a", -0.0946, 0.828, 0.8886], ["C", "2a", 0.0835, 0.5, 0.5304], ["C", "2a", 0.1808, 0.9266, 0.2685], ["C", "2a", 0.0602, 0.5685, 0.7651], ["C", "2a", 0.1961, 0.5086, 0.3842], ["C", "2a", 0.1562, 0.5726, 0.6213], ["C", "2a", 0.356, 0.5841, 0.3399], ["C", "2a", 0.3314, 0.654, 0.5727], ["C", "2a", 0.3256, 0.2163, 0.7971], ["C", "2a", 0.4338, 0.5738, 0.1938], ["C", "2a", 0.4021, 0.2243, 0.65], ["C", "2a", 0.433, 0.6572, 0.4214], ["C", "2a", 0.4038, 0.1429, 0.8774], ["H", "2a", 0.1804, 0.995, 0.0674], ["H", "2a", 0.1909, 0.3301, 0.3385], ["H", "2a", 0.1516, 0.8729, 0.4792], ["H", "2a", 0.3726, 0.3222, 0.0841], ["H", "2a", 0.0403, 0.8654, 0.9722], ["H", "2a", 0.1219, 0.6239, 0.8321], ["H", "2a", 0.0209, 0.7635, 0.8838], ["H", "2a", 0.3162, 0.8706, 0.2264], ["H", "2a", 0.2268, 0.8709, 0.7143], ["H", "2a", 0.1957, 0.2699, 0.8492], ["H", "2a", 0.3303, 0.283, 0.5931], ["H", "2a", 0.3408, 0.1398, 0.9904], ["O", "2a", 0.3849, 0.7148, 0.6559], ["N", "2a", 0.1889, 0.4571, 0.2651], ["N", "2a", 0.3297, 0.4941, 0.1485]], "relaxed_in": "r²SCAN+rVV10", "before_relaxation": {"source": "a measured one from the Crystallography Open Database", "space_group": "P2_1", "cell": {"a": 4.005, "b": 15.313, "c": 9.774, "beta": 95.95}, "sites": [["C", "2a", 0.0139, 0, 0.2096], ["C", "2a", 0.0292, 0.8656, 0.7514], ["C", "2a", 0.0601, 0.9276, 0.4302], ["C", "2a", 0.0647, 0.8288, 0.896], ["C", "2a", 0.0965, 0.4991, 0.5117], ["C", "2a", 0.1104, 0.9274, 0.2935], ["C", "2a", 0.13, 0.5703, 0.7346], ["C", "2a", 0.1716, 0.5048, 0.3714], ["C", "2a", 0.1912, 0.5718, 0.596], ["C", "2a", 0.3349, 0.5782, 0.3259], ["C", "2a", 0.3579, 0.6533, 0.5467], ["C", "2a", 0.3603, 0.2072, 0.8051], ["C", "2a", 0.3796, 0.5671, 0.1878], ["C", "2a", 0.4139, 0.2173, 0.666], ["C", "2a", 0.4328, 0.6526, 0.4029], ["C", "2a", 0.4578, 0.1337, 0.8798], ["H", "2a", 0.0482, 0.9998, 0.1169], ["H", "2a", 0.104, 0.3256, 0.3089], ["H", "2a", 0.1301, 0.8801, 0.4852], ["H", "2a", 0.154, 0.3178, 0.0757], ["H", "2a", 0.1811, 0.8701, 0.9576], ["H", "2a", 0.189, 0.6186, 0.7897], ["H", "2a", 0.1894, 0.7752, 0.8979], ["H", "2a", 0.2085, 0.8792, 0.2559], ["H", "2a", 0.2499, 0.8696, 0.7192], ["H", "2a", 0.2549, 0.252, 0.8484], ["H", "2a", 0.345, 0.2684, 0.6199], ["H", "2a", 0.4179, 0.1281, 0.9714], ["O", "2a", 0.4214, 0.7154, 0.6243], ["N", "2a", 0.1304, 0.4529, 0.258], ["N", "2a", 0.2519, 0.4871, 0.1436]]}}, "values": {"formation_energy_eV_per_atom": -0.038, "energy_above_hull_meV_per_atom": 203, "cohesive_energy_eV_per_atom": 5.32, "band_gap_eV": 1.87, "gap_is_direct": true, "least_direct_gap_eV": 1.87, "density_g_per_cm3": 1.51, "volume_Å3_per_atom": 8.78, "magnetic_order": "none", "covalent_groups_of_non_metals_per_formula_unit": {"C16H12N2O": 1}, "dimensions_of_bonding": 0, "is_polar": true, "nearest_neighbours_Å": {"C–H": 1.08, "C–O": 1.23, "N–N": 1.35, "C–N": 1.36, "C–C": 1.38}, "neighbours": {"C1, C3, C6, C7, C12, C14 and C16": "1 H at 1.08 Å and 2 C at 1.38 to 1.41 Å (C–C–C 117 to 123°)", "C2": "2 H at 1.09 Å (108° apart), 1 N at 1.46 Å and 1 C at 1.51 Å (N–C–C 113°)", "C4": "3 H at 1.09 Å and 1 C at 1.51 Å", "C5 and C9": "3 C at 1.39 to 1.50 Å", "C8 and C13": "1 N at 1.36 to 1.37 Å and 2 C at 1.38 to 1.44 Å", "C10 and C15": "3 C at 1.38 to 1.47 Å", "C11": "1 O at 1.23 Å and 2 C at 1.47 and 1.50 Å", "H1, H2, H3, H4, H5, H6, H7, H8, H9, H10, H11 and H12": "1 C at 1.08 to 1.09 Å", "O": "1 C at 1.23 Å", "N1": "1 N at 1.35 Å and 2 C at 1.37 and 1.46 Å", "N2": "1 N at 1.35 Å and 1 C at 1.36 Å (N–N–C 105°)"}, "lowest_mixture_of_other_formulas": [{"formula": "C", "share_of_atoms": 0.484}, {"formula": "NH3·H2O", "space_group": "Pbca", "share_of_atoms": 0.226, "formation_energy_eV_per_atom": -0.675}, {"formula": "CH4", "space_group": "I-43m", "share_of_atoms": 0.161, "formation_energy_eV_per_atom": -0.258, "structure_is_from": "the Materials Project"}, {"formula": "NH3", "space_group": "P2_13", "share_of_atoms": 0.129, "formation_energy_eV_per_atom": -0.365, "structure_is_from": "the Materials Project"}], "energy_above_that_mixture_meV_per_atom": 203}, "measured": ["Measured at 290 K: a = 4.005 Å, b = 15.313 Å, c = 9.774 Å and β = 95.95° (Organic & biomolecular chemistry, 2014; COD 7153818). The relaxed volume is 8.7% smaller. In the measured cell, the relaxed fractional coordinates put the farthest atom 0.87 Å from its measured place."], "notes_on_the_results": {"notes": ["DFT reaches this structure both by itself and after a learned potential has taken the relaxation's first steps. No distortion of lower symmetry was looked for, except any that an order of spins or orbitals brings, so the crystal may be unstable against one.", "The crystal's relaxation moved far from the starting structure.", "Its volume ends 9% smaller than in the measured structure from which it began. The calculation leaves out thermal and zero-point expansion.", "The strongest bonds, judged by their lengths, form separate C₁₆H₁₂ON₂ groups, and the shortest contact between those is H–H at 2.25 Å. Between atoms other than H it is C–O at 3.02 Å.", "No moments survive from a start with parallel spins.", "The band gap is direct, at the zone-boundary point k = (0, 0, 0.5). Here k is in the reciprocal axes of the conventional cell.", "In our tests on crystals of molecules, so narrow a gap in r²SCAN+rVV10 was typically 25 to 40% narrower than HSE06's, which may itself be too narrow."]}, "run_times": {"relaxation_and_ground_state": ["The learned potential PET-MAD, first guess at the structure, which DFT may not use (62 atoms): 51 s on 4 vCPUs (AMD EPYC).", "r²SCAN+rVV10 single point, 2 runs (62 atoms, 16 k-points, spin-polarised): 27 to 30 s each on 16 vCPUs (Intel Xeon).", "r²SCAN+rVV10 relaxation, 5 runs (62 atoms): from 14 s (12 k-points, 2 steps) to 42 s (16 k-points, 16 steps) on 16 vCPUs (Intel Xeon), summing to 2.4 min.", "r²SCAN+rVV10 single point with band energies, 2 runs (62 atoms, 20 k-points): 13 s (bands at 17 k-points) and 43 s (bands at 54 k-points) on 16 vCPUs (Intel Xeon).", "Together these used 72 vCPU-minutes."]}}